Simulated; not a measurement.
{"material": "Fm-3m NdSb(100) on P6₃/mmc Zn(0001)", "family": "joints between two conductors", "design": {"substrate": "Zn", "film": "NdSb", "fit": 1}, "method": "One abrupt interface between two stoichiometric slabs in vacuum, at 0 K, with the film strained to the substrate. Indices are on the axes of each space group's standard setting. Each crystal was relaxed beforehand in r²SCAN+rVV10 in VASP. The learned potential PET-MAD ranked its faces and endings, and with D3 chose the arrangement, and but for magnetic metals and some other magnets set the film's thinning and inner displacements and each slab's far face, which DFT holds as they are. r²SCAN+rVV10 in our DFT code (PAW, 480 eV, dipole correction) relaxed up to 6 Å on each side of the interface, and the same atoms of each slab alone, for up to three pairs of endings. The values are those of the pair with the highest work of separation less the cost of its two cuts, which is the potential's less what the bare slabs gain in DFT.", "check_against_measurements": {"summary": "The works were compared with published values for 30 pairs. The 6 pairs of solid elements, whose values rest on estimated surface energies, were 0.27 J/m² off (root mean square), but the 24 of a metal on a carbide, nitride or boride, mostly measured as liquid drops and then raised by 28% (the median by which the solid metals' calculated surface energies exceed their liquids' measured surface tensions), were 1.3 J/m² too high on average, and their differences hardly beat predicting none (1.15 against 1.26 J/m²). The work functions of 41 faces, nearly all of elements, were 0.31 eV off, and 0.11 eV too low on average. Works between other compounds, and the distance, are unchecked. About a fifth of the library was added after this comparison: most of its magnets, ordered alloys and semimetals, every crystal of over 24 atoms, and those with Pr, Nd or a noble gas.", "properties": {"work of separation": {"bar": "missed, with an error in a change of 1.18 J/m², against a bar of 0.45 and 1.44 for predicting no change", "least_change_taken_as_resolved": "1.45 J/m²"}, "contact potential": {"bar": "missed, with an error in a change of 0.41 eV, against a bar of 0.30 and 0.82 for predicting no change", "least_change_taken_as_resolved": "0.45 eV"}}}, "warnings": ["The 4f electrons of Nd are held in the core, as for a trivalent atom, by pslibrary's PAW files with an added f projector that was set by agreement with VASP.", "Nothing tests how far the two crystals would react in time, or whether this interface could be grown. Other faces, endings or oxygen contents can give very different values."], "caution": "Some of these results are doubtful; see the notes after them.", "substrate": {"formula": "Zn", "space_group": "P6_3/mmc", "lattice_lengths_A": [2.628, 2.628, 4.727], "face": "(0001)", "cells_in_the_ending": 1, "outer_planes_before_relaxing": "Zn, Zn at 2.4 Å", "bare_work_function_eV": 4.22}, "film": {"formula": "NdSb", "space_group": "Fm-3m", "lattice_lengths_A": [6.386, 6.386, 6.386], "face": "(100)", "cells_in_the_ending": 1, "outer_planes_before_relaxing": "NdSb, NdSb at 3.2 Å", "on_the_relaxed_bare_face": "each element's outermost atom lies at a depth of 0.0 Å for Sb and 0.2 Å for Nd", "note": "The lattice lengths are the unstrained crystal's, and the bare levels the strained film's.", "bare_work_function_eV": 3.98}, "fit": "3 cells of NdSb(100) on 10 of Zn(0001), with [011] along [1-100], in 59.8 Å² and 74 atoms; the film is strained by +0.8% and −3.0% in the plane and +0.4% along its normal", "values": {"work_of_separation_J_per_m2": 0.95, "shortest_distance_across_A": 2.68, "contact_potential_eV": -0.24}, "standard_errors": {}, "definitions": {"work_of_separation_J_per_m2": "The energy to part the interface into two relaxed slabs, with the film still strained.", "shortest_distance_across_A": "The shortest distance between an atom of the substrate and one of the film.", "contact_potential_eV": "The film's work function less the substrate's, on the bare faces that join."}, "search": ["the learned potential PET-MAD, with D3's dispersion, relaxed 32 placings, and has a work of separation of 1.21 J/m² for this one", "Zn ends, before relaxing and in one cell of its face, in Zn, Zn at 2.4 Å", "NdSb ends, before relaxing and in one cell of its face, in NdSb, NdSb at 3.2 Å", "the potential has no spin, and was given La in place of Nd"], "other_endings": [], "bonding": "shortest distance across 2.68 Å (Sb–Zn, the film's atom first); contacts within 1.17 times their covalent radii and 0.7 Å of both atoms' shortest: Sb–Zn 6.7 per nm² at 2.68–2.92 Å, Nd–Zn 20.1 per nm² at 3.17–3.78 Å", "structure": {"cell_A": [[0.0, 4.551, 0.0], [-13.139, 0.0, 0.0], [0.0, 0.0, 35.84]], "symbols": "Zn Zn Zn Zn Zn Zn Zn Zn Zn Zn Zn Zn Zn Zn Zn Zn Zn Zn Zn Zn Zn Zn Zn Zn Zn Zn Zn Zn Zn Zn Zn Zn Zn Zn Zn Zn Zn Zn Zn Zn Zn Zn Zn Zn Zn Zn Zn Zn Zn Zn Nd Sb Nd Sb Nd Sb Nd Sb Nd Sb Nd Sb Nd Sb Nd Sb Nd Sb Nd Sb Nd Sb Nd Sb", "substrate_atoms": 50, "positions_from_the_learned_potential_A": [[-9.2, 0.76, 6.82], [-10.52, 1.52, 9.19], [-9.2, 0.76, 11.49], [-10.47, 1.51, 13.85], [-9.25, 0.85, 16.73], [-10.52, 3.03, 6.82], [-11.83, 3.79, 9.19], [-10.51, 3.03, 11.49], [-11.82, 3.81, 13.7], [-10.47, 3.12, 15.97], [-6.58, 0.76, 6.82], [-7.89, 1.52, 9.19], [-6.57, 0.76, 11.49], [-7.84, 1.51, 13.74], [-6.67, 0.82, 16.52], [-7.89, 3.03, 6.82], [-9.2, 3.79, 9.19], [-7.88, 3.03, 11.49], [-9.17, 3.82, 13.75], [-7.88, 3.09, 15.91], [-3.95, 0.76, 6.82], [-5.26, 1.52, 9.19], [-3.94, 0.76, 11.49], [-5.26, 1.47, 14.29], [-3.85, 0.83, 16.52], [-5.26, 3.03, 6.82], [-6.57, 3.79, 9.19], [-5.26, 3.03, 11.49], [-6.54, 3.79, 13.73], [-5.26, 3.16, 16.26], [-1.32, 0.76, 6.82], [-2.63, 1.52, 9.19], [-1.31, 0.76, 11.49], [-2.67, 1.5, 13.75], [-1.26, 0.82, 16.73], [-2.64, 3.03, 6.82], [-3.95, 3.79, 9.19], [-2.63, 3.03, 11.49], [-3.98, 3.79, 13.73], [-2.63, 3.1, 15.91], [-11.83, 0.76, 6.82], [-0.0, 1.52, 9.19], [-11.82, 0.76, 11.49], [-0.04, 1.51, 13.85], [-11.83, 0.82, 16.14], [-0.01, 3.03, 6.82], [-1.32, 3.79, 9.19], [0.0, 3.03, 11.49], [-1.34, 3.82, 13.75], [-0.04, 3.11, 15.97], [-9.64, 0.86, 28.86], [-11.83, 3.14, 29.02], [-11.83, 3.13, 25.69], [-9.64, 0.85, 25.67], [-9.65, 0.86, 22.48], [-11.84, 3.14, 22.39], [-11.84, 3.14, 18.94], [-9.68, 0.87, 19.36], [-5.26, 0.86, 28.86], [-7.45, 3.14, 29.02], [-7.45, 3.13, 25.69], [-5.26, 0.85, 25.67], [-5.26, 0.86, 22.38], [-7.45, 3.14, 22.37], [-7.52, 3.14, 19.0], [-5.27, 0.88, 19.06], [-0.88, 0.86, 28.86], [-3.07, 3.14, 29.02], [-3.07, 3.13, 25.69], [-0.88, 0.85, 25.67], [-0.88, 0.86, 22.48], [-3.09, 3.14, 22.37], [-3.01, 3.14, 19.01], [-0.86, 0.87, 19.37]], "relaxed_positions_A": [[-9.2, 0.76, 6.82], [-10.52, 1.52, 9.19], [-9.2, 0.76, 11.49], [-10.49, 1.52, 13.82], [-9.23, 0.82, 16.79], [-10.52, 3.03, 6.82], [-11.83, 3.79, 9.19], [-10.51, 3.03, 11.49], [-11.83, 3.82, 13.78], [-10.48, 3.08, 16.06], [-6.58, 0.76, 6.82], [-7.89, 1.52, 9.19], [-6.57, 0.76, 11.49], [-7.86, 1.5, 13.77], [-6.62, 0.83, 16.65], [-7.89, 3.03, 6.82], [-9.2, 3.79, 9.19], [-7.88, 3.03, 11.49], [-9.18, 3.82, 13.79], [-7.88, 3.09, 16.03], [-3.95, 0.76, 6.82], [-5.26, 1.52, 9.19], [-3.94, 0.76, 11.49], [-5.26, 1.45, 14.22], [-3.9, 0.83, 16.65], [-5.26, 3.03, 6.82], [-6.57, 3.79, 9.19], [-5.26, 3.03, 11.49], [-6.55, 3.79, 13.77], [-5.26, 3.16, 16.22], [-1.32, 0.76, 6.82], [-2.63, 1.52, 9.19], [-1.31, 0.76, 11.49], [-2.65, 1.5, 13.77], [-1.29, 0.82, 16.79], [-2.64, 3.03, 6.82], [-3.95, 3.79, 9.19], [-2.63, 3.03, 11.49], [-3.96, 3.79, 13.77], [-2.64, 3.09, 16.03], [-11.83, 0.76, 6.82], [-0.0, 1.52, 9.19], [-11.82, 0.76, 11.49], [-0.03, 1.52, 13.82], [-11.83, 0.8, 16.2], [-0.01, 3.03, 6.82], [-1.32, 3.79, 9.19], [0.0, 3.03, 11.49], [-1.34, 3.82, 13.79], [-0.03, 3.08, 16.06], [-9.64, 0.86, 28.84], [-11.84, 3.14, 29.0], [-11.83, 3.13, 25.66], [-9.64, 0.86, 25.65], [-9.64, 0.85, 22.51], [-11.83, 3.13, 22.44], [-11.84, 3.13, 19.17], [-9.67, 0.86, 19.43], [-5.26, 0.86, 28.84], [-7.46, 3.14, 29.0], [-7.45, 3.13, 25.66], [-5.27, 0.86, 25.65], [-5.26, 0.86, 22.45], [-7.44, 3.13, 22.43], [-7.5, 3.13, 19.17], [-5.26, 0.87, 19.23], [-0.88, 0.86, 28.84], [-3.08, 3.14, 29.0], [-3.07, 3.13, 25.66], [-0.89, 0.86, 25.65], [-0.89, 0.85, 22.52], [-3.08, 3.13, 22.43], [-3.03, 3.13, 19.18], [-0.86, 0.86, 19.43]], "largest_force_eV_per_A": 0.063}, "notes_on_the_results": {"warnings": ["NdSb has few states at its Fermi level, which its faces, strain or doping can therefore move, and it's calculated without spin–orbit coupling."]}, "run_times": ["structure search with the learned potential PET-MAD and D3 (74 atoms): 95 s on 16 vCPUs (AMD EPYC).", "r²SCAN+rVV10 relaxation of a slab in our DFT code, 3 runs (24 to 74 atoms): 65 to 311 s each on 16 vCPUs (Intel Xeon).", "r²SCAN+rVV10 single point of a slab in our DFT code (74 atoms): 299 s on 60 vCPUs (Intel Xeon).", "r²SCAN+rVV10 single point of a slab in our DFT code, 2 runs (24 to 50 atoms): 283 to 303 s each on 16 vCPUs (Intel Xeon)."]}